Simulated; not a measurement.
{"formula": "Ca3MoO6", "space_group": "R-3", "property": "electric field gradients and quadrupole couplings", "method": {"name": "r²SCAN", "program": "dft", "known_error": "In our tests on 74 crystals, 83 quadrupole couplings of various elements lay typically 10% from the measured ones, and within 25% four times in five, though small ones can be far off."}, "notes": ["The gradients are for atoms at rest. Vzz is the tensor's principal value of largest size. A coupling is the size of eQVzz/h, for the isotope's tabulated quadrupole moment Q (Stone, IAEA, INDC(NDS)-0833, 2021). A site's number counts its element's sites in the structure's order.", "The remaining notes are on the crystal's structure and ground state.", "The gap in r²SCAN is typically 20 to 30% too narrow, by our tests."], "structure": {"cell": {"a": 9.346, "c": 10.937}, "sites": [["Ca", "18f", 0.0423, 0.27, 0.2047], ["Mo", "3a", 0, 0, 0], ["Mo", "3b", 0, 0, 0.5], ["O", "18f", 0.0264, 0.1775, 0.8961], ["O", "18f", 0.0269, 0.185, 0.4037]], "relaxed_in": "r²SCAN", "starting_structure": "a calculated one from the Alexandria database"}, "values": {"sites": {"Ca": {"Vzz_1e21_V_per_m2": -1.89, "asymmetry": 0.22, "isotope": "43Ca", "quadrupole_coupling_size_MHz": 1.87, "highest_NQR_line_MHz": 0.398}, "Mo1": {"Vzz_1e21_V_per_m2": -1.51, "asymmetry": 0.0, "isotope": "95Mo", "quadrupole_coupling_size_MHz": 0.801, "highest_NQR_line_MHz": 0.24}, "Mo2": {"Vzz_1e21_V_per_m2": 5.14, "asymmetry": 0.0, "isotope": "95Mo", "quadrupole_coupling_size_MHz": 2.74, "highest_NQR_line_MHz": 0.821}, "O1": {"Vzz_1e21_V_per_m2": 0.86, "asymmetry": 0.77, "Vzz_axis": "at 14° to its shortest bond (to Mo)", "isotope": "17O", "quadrupole_coupling_size_MHz": 0.53, "highest_NQR_line_MHz": 0.146}, "O2": {"Vzz_1e21_V_per_m2": 1.14, "asymmetry": 0.46, "Vzz_axis": "at 20° to its shortest bond (to Mo)", "isotope": "17O", "quadrupole_coupling_size_MHz": 0.705, "highest_NQR_line_MHz": 0.204}}}, "ground_state": {"method": "r²SCAN", "program": "dft", "energy_above_hull_meV_per_atom": 0, "magnetic_order": "none"}, "notes_on_the_results": {"notes": ["By Löwdin's projections, O1's p orbital along the axis of Vzz holds 1.64 electrons, and the two across it 1.66 each on average; O2's p orbital along the axis of Vzz holds 1.64 electrons, and the two across it 1.66 each on average. These counts move charge from anions to cations, so they compare only between sites with like neighbours, and to about 0.03 electron. So small an imbalance says little about the gradient."]}, "run_times": {"this_property": ["r²SCAN single point with electric field gradients (20 atoms, 128 k-points): 19 s on 4 vCPUs (Intel Xeon).", "r²SCAN single point (20 atoms, 128 k-points): 33 s on 4 vCPUs (Intel Xeon).", "Together these used 3.5 vCPU-minutes."]}}